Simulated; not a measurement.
{"material": "amorphous C₇₈Si₂₂ at 2.014 g/cm³", "family": "covalent amorphous films", "design": {"base": "C", "second": "Si", "second_percent": 22, "third": null, "third_percent": 0, "fourth": null, "fourth_percent": 0, "packing": 69}, "nominal_atomic_percent": {"C": 78.0, "Si": 22.0}, "method": "Learned potentials (NEPs) cooled 6 melts of about 100 atoms (starting temperature 3800 to 4200 K) at 34 to 540 K/ps, at the design's density. Of several coolings of each, the amorphous one of lowest energy was annealed by the learned potential PET-MAD. The amorphous ones were 5 from NEP89. r²SCAN+rVV10 then relaxed each glass's atoms at 0 K. Springs hindered gas molecules from forming while it was hot, and where there is Si they also hinder any O from bonding to C or H. The density is an input. So fast a quench leaves far more dangling bonds than a real film has, and the composition may really crystallise or unmix. VASP then calculated the cells in r²SCAN+rVV10 at one k-point, without spin. A cell counts as relaxed if no force is over 0.15 eV/Å. A learned potential proposes how the ions follow a strain or a field, and directions in which it slides are pinned. That can leave one cell's modulus a fifth too high. The moduli are Voigt's averages, an upper bound. Neighbours are counted within 0.4 Å of the sum of their covalent radii but not across four-membered rings, and their means are over the atoms other than hydrogen. The mean bond length averages each kind of bond's median, and leaves out bonds to hydrogen. The formation energy is from the elements' crystals and molecules, whose runs had their own cutoff and k-meshes, with no correction. The electrons' responses are plain r²SCAN's. The spectrum is of independent electrons on a finer mesh, with the empty bands raised by HSE06's shift. The index is at 633 nm, from ε∞ in a finite field, with that spectrum's dispersion. A defect's absorption can pull a cell's index below √ε∞.", "check_against_measurements": {"summary": "Against measurements on deposited films, at their measured densities, this method's mean error, and its root-mean-square error in a change, were: Young's modulus 15% high and 31% (9 cases, and 4 with no value); index 31% high and 76% (10 cases, and 7 with no value); dielectric constant κ 4% low and 23% (13 cases, and 1 with no value). Over amorphous materials of all sorts, they were 1% high and 2% for 50 bond lengths, and 1% high and 13% for 53 coordination numbers. The index did no better than predicting no change. No formation energy or thermal conductivity was compared.", "properties": {"Young's modulus": {"bar": "missed, with an error in a change of 31%, against a bar of 22% and 143% for predicting no change", "least_change_taken_as_resolved": "37%"}, "dielectric constant κ": {"bar": "missed, with an error in a change of 23%, against a bar of 15% and 40% for predicting no change", "least_change_taken_as_resolved": "27%"}, "mean bond length": {"bar": "missed, with an error in a change of 2.7% among films, against a bar of 2% and 22% for predicting no change", "least_change_taken_as_resolved": "4%"}, "mean coordination number": {"bar": "missed, with an error in a change of 13% (15% among films), against a bar of 10% and 69% for predicting no change", "least_change_taken_as_resolved": "17%"}}, "failed": {"refractive index": "an error in a change of 76%, against a bar of 3.5% and 18% for predicting no change"}}, "caution": "Some of these results are doubtful; see the notes after them.", "density_g_per_cm3": {"mean": 2.014, "standard_error": 0.0, "cells": 5}, "youngs_modulus_gpa": {"mean": 159.406, "standard_error": 5.847, "cells": 5}, "mean_coordination": {"mean": 3.232, "standard_error": 0.032, "cells": 5}, "mean_bond_length_angstrom": {"mean": 1.679, "standard_error": 0.003, "cells": 5}, "formation_energy_ev_per_atom": {"mean": 0.581, "standard_error": 0.02, "cells": 5}, "pressure_gpa": {"mean": -3.535, "standard_error": 0.529, "cells": 5}, "reuss_lower_bound_on_youngs_modulus_gpa": 127.572, "neighbours": {"C": {"C": {"number": 2.369, "median_distance_angstrom": 1.436}, "Si": {"number": 0.692, "median_distance_angstrom": 1.899}}, "Si": {"C": {"number": 2.455, "median_distance_angstrom": 1.899}, "Si": {"number": 1.382, "median_distance_angstrom": 2.374}}}, "notes_on_the_results": {"remarks": ["1 of the 6 melts ended with crystallites or stacked layers, and is left out.", "Cell 1 gave no response to a field. Its gap in r²SCAN is under 0.25 eV, which is too narrow for a finite field.", "Cell 2 gave no response to a field. Its ε∞ was very uneven or far too large, as a level in the gap can make it, and is left out.", "Cell 4 gave no response to a field. Its gap in r²SCAN is under 0.25 eV, which is too narrow for a finite field.", "The cells that count have small voids, as 2% of their volume lies over 2.5 Å from any atom.", "HSE06's highest filled and lowest empty levels at Γ, which may be a defect's, lie 0.56, 0.49, 0.21 eV apart in the cells. It puts the six levels on each side of the gap 0.42 eV further apart, on average, than r²SCAN does."]}, "run_times": ["melt and quenches on learned NEPs in LAMMPS, and an anneal on PET-MAD-S 1.6, 6 runs (100 atoms): 4,911 to 5,621 s each on 4 vCPUs (AMD EPYC).", "r²SCAN+rVV10 relaxation in VASP, 5 runs (100 atoms): 514 to 1,153 s each on 16 vCPUs (AMD EPYC).", "r²SCAN response to a field in VASP, with no result, 2 runs: 66 to 87 s each on 16 vCPUs (AMD EPYC, Intel Xeon).", "r²SCAN+rVV10 elastic constants in VASP, 5 runs (100 atoms): 959 to 1,138 s each on 16 vCPUs (AMD EPYC).", "HSE06 levels in VASP, 3 runs (100 atoms): 106 to 127 s each on 16 vCPUs (AMD EPYC).", "r²SCAN optical spectrum in VASP, 3 runs (100 atoms): 332 to 632 s each on 16 vCPUs (AMD EPYC).", "r²SCAN response to a field in VASP (100 atoms): 2,713 s on 16 vCPUs (AMD EPYC).", "a step, with no result: 11,148 s on 16 vCPUs (AMD EPYC).", "r²SCAN+rVV10 force constants in VASP (100 atoms): 495 s on 16 vCPUs (AMD EPYC)."]}